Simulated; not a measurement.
{"formula": "KNa2PuI6", "space_group": "R3", "property": "effective masses", "method": {"name": "r²SCAN+rVV10 without spin–orbit coupling or phonons, as the bare bands' conductivity masses, averaged over each edge's carriers at 300 K", "program": "The DFT code and BoltzTraP2 26.3.1"}, "notes": ["A carrier's mass is the harmonic mean over directions.", "The distance to the next band is the least at one k-point, among the states within 0.1 eV of the edge.", "The masses are averaged over magnetic domains.", "A density-of-states mass is that of one band with both spins which would hold as many carriers.", "The moments are held in their order, which a real crystal may have lost at 300 K. Another order, even of nearly the same energy, can halve or double a heavy mass.", "Values are capped at 50 mₑ. A heavier mass is only rough, and the interpolation's noise can make it far too light.", "In reality an actinide's 5f bands are much changed by spin–orbit coupling and by correlation, which are left out, so the figures for any edge that is made of them are only a rough guide.", "Coordinates of k are in the reciprocal axes of the conventional cell.", "The remaining notes are on the crystal's structure and ground state.", "A partly filled 5f shell has several states in r²SCAN, and a calculation can end in one that is up to 0.1 eV per atom above the lowest, with another gap and another ranking of the magnetic orders.", "r²SCAN puts the filled 5f levels of plutonium too high and the empty ones too low, so the real gap may be much wider than r²SCAN's, as it was by 1.5 to 2 eV in our tests of three dioxides.", "With spin–orbit coupling a gap in r²SCAN+rVV10 is usually too narrow, so it needn't be nearer the real one than the gap without.", "r²SCAN+rVV10 can choose the wrong magnetic order, or give one to a crystal that really has none."], "caution": "Some of these results are doubtful; see the notes after them.", "structure": {"cell": {"a": 8.014, "c": 22.183}, "sites": [["K", "3a", 0, 0, 0], ["Na", "3a", 0, 0, 0.1873], ["Na", "3a", 0, 0, 0.6992], ["Pu", "3a", 0, 0, 0.5131], ["I", "9b", 0.0087, 0.3356, 0.1047], ["I", "9b", 0.0543, 0.7085, 0.2676]], "relaxed_in": "r²SCAN+rVV10", "starting_structure": "a calculated one from the Alexandria database"}, "values": {"electron_mass_mₑ": "over 50", "electron_masses_by_direction_mₑ": {"in the ab plane": "over 50", "along c": "over 50"}, "electron_density_of_states_mass_mₑ": 16, "effective_density_of_conduction_states_at_300_K_per_cm3": 1.7e+21, "conduction_bottom_at": "zone-boundary point k = (0, 0.5, 1)", "distance_to_the_next_conduction_band_of_its_spin_eV": 0.01, "distance_to_the_conduction_bottom_of_the_other_spin_eV": 1.72, "hole_mass_mₑ": "over 50", "hole_masses_by_direction_mₑ": {"in the ab plane": "over 50", "along c": "over 50"}, "hole_density_of_states_mass_mₑ": 19, "effective_density_of_valence_states_at_300_K_per_cm3": 2.1e+21, "valence_top_at": "zone-boundary point k = (0.5, 0, 0.5)", "distance_to_the_next_valence_band_of_its_spin_eV": 0.17, "distance_to_the_valence_top_of_the_other_spin_eV": 0.96}, "ground_state": {"method": "r²SCAN+rVV10", "program": "dft", "energy_above_hull_meV_per_atom": 36, "magnetic_order": "ferromagnetic", "kind_of_order_is_decided_in_this_method": false}, "notes_on_the_results": {"notes": ["Electrons, whose edge lies at the zone-boundary point k = (0, 0.5, 1): 69 mₑ in the ab plane and 62 along c, with a harmonic mean of 66. Their density-of-states mass, that of one band with both spins which would hold as many carriers as all their valleys do, is 16.3 mₑ. At the edge's own wavevector, the next band of its spin lies 0.04 eV higher. Among the states within 0.1 eV of the edge, that vertical distance falls to about 0.01 eV. The other spin's edge lies about 1.72 eV higher.", "The valence band comes within 0.02 eV of its top at the zone-boundary point k = (0, 0.5, 1) too.", "Holes, whose edge lies at the zone-boundary point k = (0.5, 0, 0.5): 2900 mₑ in the ab plane and 14000 along c, with a harmonic mean of 4000. Their band comes within 0.02 eV of that edge at the zone-boundary point k = (0, 0.5, 1), where the gap counts as direct. Their density-of-states mass, that of one band with both spins which would hold as many carriers as all their valleys do, is 18.8 mₑ. At the edge's own wavevector, the next band of its spin lies 0.19 eV lower. Among the states within 0.1 eV of the edge, that vertical distance falls to about 0.17 eV. The other spin's edge lies about 0.96 eV lower.", "HSE06 puts the valence top at Γ, so the holes' masses may differ from these.", "The gap of these bands, 1.05 eV, is well under HSE06's, 2.88, so their edges may be other states than the real ones, or have other shapes.", "The interpolation failed our checks on a uniform k-mesh of 125 points, so these masses are from one of 448, with any finer points near the band edges.", "The remaining notes are on the crystal's structure and ground state.", "The ground state's moments on plutonium are the spins alone, without the orbital moments that spin–orbit coupling brings. The real moments on plutonium, and their order, may be quite different, or they may vanish.", "The magnetic order is undecided, since the lowest states are too close to rank with confidence.", "A distortion to a lower symmetry shifts atoms by up to 0.03 Å, which is averaged out in the structure that is given."], "on_the_method": {"known_error": "We have no test on magnets or on bands as narrow as its electrons' and holes', whose masses depend strongly on the functional, and whose real carriers often hop as small polarons."}}, "run_times": {"this_property": ["r²SCAN+rVV10 single point with band energies, 8 runs (10 atoms, 120 k-points, spin-polarised): from 6.4 min (bands at 132 k-points) to 13 min (bands at 320 k-points) on 16 vCPUs, summing to 75 min.", "BoltzTraP2, band interpolation and Boltzmann transport, 2 runs (10 atoms, 6 bands): 3 s (70 irreducible k-points) and 4 s (318 irreducible k-points) on 4 vCPUs (AMD EPYC).", "Together these used 20 vCPU-hours."]}}